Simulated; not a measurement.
{"formula": "Zn2SnSiN4", "space_group": "I-4", "property": "Seebeck coefficient against doping and temperature", "of": {"carriers": "holes"}, "method": {"name": "Boltzmann equation at a constant relaxation time, on HSE06's bands with spin–orbit coupling, as our own script fitted them to its levels and r²SCAN's", "program": "The DFT code and BoltzTraP2 26.3.1", "known_error": "In our only tests with gaps over 1 eV in r²SCAN, on three oxides and TiCoSb, whose gaps reach 2.2 eV, it fell short of all 14 measured coefficients, typically by a third."}, "notes": ["BoltzTraP2 interpolated the bands from 380 k-points that symmetry leaves distinct, and misses further points near the edges by about 2 meV.", "Each mass is that of one parabolic band with as many holes and the same conductivity or Seebeck coefficient.", "The values without an axis are for grains of all orientations side by side.", "While one sign of carrier conducts, the coefficient depends on how the relaxation time changes with energy, and not on its length. The second set of values has scattering in proportion to the density of states, which in doped crystals missed measurements by more, nearly always falling short, and sometimes had the wrong sign.", "Doping only moves the Fermi level in the static crystal's bands, which is crude at 10²¹ per cm³. Phonon drag and polarons are left out, and whether the crystal can be so doped or so heated isn't calculated.", "The remaining notes are on the crystal's structure and ground state.", "The gap in r²SCAN is typically 20 to 30% too narrow, by our tests."], "caution": "Some of these results are doubtful; see the notes after them.", "values": {"net_doping_per_cm3": [1e+18, 1e+19, 1e+20, 1e+21], "seebeck_coefficient_microvolt_per_K": {"300 K": [680, 483, 295, 153], "600 K": [810, 612, 415, 228], "900 K": [858, 659, 461, 266]}, "seebeck_coefficient_with_scattering_by_density_of_states_microvolt_per_K": {"300 K": [562, 366, 182, 55], "600 K": [701, 503, 308, 140], "900 K": [788, 590, 393, 211]}, "seebeck_coefficient_by_axis_microvolt_per_K": {"a": {"300 K": [680, 483, 294, 150], "600 K": [807, 609, 412, 225], "900 K": [855, 657, 459, 264]}, "c": {"300 K": [682, 485, 298, 163], "600 K": [818, 620, 423, 236], "900 K": [864, 666, 468, 272]}}, "conductivity_over_relaxation_time_1e18_per_ohm_m_s": {"300 K": [0.021, 0.21, 2.1, 20], "600 K": [0.018, 0.18, 1.7, 17], "900 K": [0.015, 0.15, 1.5, 14]}, "conductivity_over_relaxation_time_by_axis_1e18_per_ohm_m_s": {"a": {"300 K": [0.024, 0.24, 2.4, 22], "600 K": [0.019, 0.19, 1.9, 18], "900 K": [0.016, 0.16, 1.6, 15]}, "c": {"300 K": [0.016, 0.16, 1.6, 15], "600 K": [0.014, 0.14, 1.4, 14], "900 K": [0.012, 0.12, 1.2, 12]}}, "fermi_level_below_the_valence_band_top_eV": {"300 K": [-0.13, -0.07, 0.0, 0.08], "600 K": [-0.33, -0.22, -0.09, 0.04], "900 K": [-0.57, -0.39, -0.21, -0.03]}, "conductivity_mass_in_electron_masses": {"300 K": [1.3, 1.3, 1.3, 1.4], "600 K": [1.6, 1.6, 1.6, 1.7], "900 K": [1.9, 1.9, 1.9, 2.0]}, "seebeck_mass_in_electron_masses": {"300 K": [4.3, 4.3, 4.6, 6.3], "600 K": [5.8, 5.8, 5.9, 6.1], "900 K": [5.6, 5.6, 5.6, 5.6]}, "highest_power_factor_over_relaxation_time_1e10_W_per_m_K2_s": {"300 K": 46, "600 K": 87, "900 K": 99}, "doping_at_that_power_factor_per_cm3": {"300 K": 1e+21, "600 K": 1e+21, "900 K": 1e+21}, "seebeck_coefficient_at_that_power_factor_microvolt_per_K": {"300 K": 153, "600 K": 228, "900 K": 266}, "gap_of_these_bands_eV": 2.76}, "structure": {"cell": {"a": 4.589, "c": 8.936}, "sites": [["Zn", "2a", 0, 0, 0], ["Zn", "2c", 0, 0.5, 0.25], ["Sn", "2b", 0, 0, 0.5], ["Si", "2d", 0, 0.5, 0.75], ["N", "8g", 0.2197, 0.2762, 0.8626]], "relaxed_in": "r²SCAN", "starting_structure": "a calculated one from the Open Quantum Materials Database"}, "ground_state": {"method": "r²SCAN", "program": "dft", "energy_above_hull_meV_per_atom": 26, "magnetic_order": "none"}, "notes_on_the_results": {"notes": ["The bands are r²SCAN's, corrected by a fit to HSE06's own levels at 61 k-points. Near the edges the fit misses a point that is left out of it by about 3 meV, on average.", "The bands have a gap of 2.76 eV, against a gap of 1.83 eV in r²SCAN with spin–orbit coupling.", "Within 0.3 eV of their top, the valence bands have maxima at a point near k = (0.56, 0.02, 0) (4 valleys, in one spin–orbit branch), at a point near k = (0.56, 0.01, 0.01) (4 valleys, in one spin–orbit branch, 0.02 eV lower), at Γ (one valley, shared by 2 bands, 0.11 eV lower), at the zone-boundary point k = (0.5, 0.5, 0.5) (one valley, in one spin–orbit branch, 0.14 eV lower) and further off at other points. Here k is in the reciprocal axes of the conventional cell. Valleys with a barrier of under 15 meV between them count as one. Where the coupling parts the spins, a valley that is named for a point may lie beside it.", "The highest power factor is sought among the dopings of 10¹⁷ to 10²¹ per cm³ that give the coefficient the carriers' own sign, and leave the Fermi level within 0.5 eV of the gap. At 300, 600 and 900 K it is still rising at one of those limits."]}, "run_times": {"this_property": ["r²SCAN+SOC single point with band energies, 5 runs (8 atoms, 5×5×5 k-mesh): from 8 s (bands at 24 k-points) to 17 s (bands at 148 k-points) on 16 vCPUs (AMD EPYC), summing to 61 s.", "r²SCAN+SOC single point with band energies, 2 runs (8 atoms, 5×5×5 k-mesh): 11 s (bands at 14 k-points) and 15 s (bands at 18 k-points) on 4 vCPUs (AMD EPYC).", "Gaussian-process model of a hybrid's correction to the bands, 3 runs: 2 s each on 4 vCPUs (AMD EPYC), summing to 6 s.", "HSE06+SOC single point with band energies, 2 runs (8 atoms, 4×4×4 k-mesh, light settings): 50 s (bands at 20 k-points) and 55 s (bands at 27 k-points) on 16 vCPUs (AMD EPYC).", "BoltzTraP2, band interpolation and Boltzmann transport (8 atoms, 10 bands, 380 irreducible k-points): 10 s on 4 vCPUs (AMD EPYC).", "BoltzTraP2, band interpolation and search for valleys (8 atoms, 10 bands, 380 irreducible k-points): 6 s on 4 vCPUs (AMD EPYC).", "Together these used 47 vCPU-minutes."]}}